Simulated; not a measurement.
{"formula": "Mg10Si3O14F4", "space_group": "Pnnm", "property": "band gap under pressure", "method": {"name": "r²SCAN, from cells of slightly less and more volume with the shape and atoms relaxed, at 0 K", "program": "dft", "known_error": "In our tests of r²SCAN on nine mostly stiff crystals without moments, the gap's dE/d ln V was on average 1.0 eV from the measured one and its dE/dP 7 meV per GPa, though a soft crystal's error per GPa can be many times that."}, "notes": ["The remaining notes are on the crystal's structure and ground state.", "The measured crystal that matches it was made under high pressure, and may be only metastable at normal pressure.", "The gap in r²SCAN is typically 20 to 30% too narrow, by our tests."], "values": {"gap_slope_with_pressure_meV_per_GPa": 61.5, "gap_slope_with_log_volume_eV": -9.4, "least_direct_gap_slope_with_log_volume_eV": -9.44, "hydrostatic_bulk_modulus_GPa": 153}, "structure": {"cell": {"a": 5.031, "b": 13.944, "c": 8.629}, "sites": [["Mg", "4e", 0, 0, 0.3464], ["Mg", "4f", 0, 0.5, 0.3166], ["Mg", "4g", 0.3356, 0.1707, 0], ["Mg", "8h", 0.1519, 0.8244, 0.1797], ["Si", "2a", 0, 0, 0], ["Si", "4g", 0.0087, 0.3757, 0], ["O", "4g", 0.0074, 0.2563, 0], ["O", "4g", 0.2873, 0.5796, 0], ["O", "4g", 0.3076, 0.9192, 0], ["O", "8h", 0.1461, 0.0732, 0.1458], ["O", "8h", 0.1711, 0.4097, 0.1585], ["F", "8h", 0.0073, 0.2575, 0.3352]], "relaxed_in": "r²SCAN", "starting_structure": "a measured one from the Crystallography Open Database"}, "ground_state": {"method": "r²SCAN", "program": "dft", "energy_above_hull_meV_per_atom": 36, "band_gap_eV": 5.9, "magnetic_order": "none"}, "notes_on_the_results": {"notes": ["With 2% less and more volume (steps of 0.02 in ln V), and the shape and atoms relaxed, the pressure changes by +3.19 and −2.93 GPa, which is a bulk modulus of 153 GPa. Each 1% of volume changes a by 0.35%, b by 0.33% and c by 0.32%.", "The r²SCAN gap changes by +189 meV when squeezed and by −187 meV when stretched, so dE/d ln V is −9.40 eV and dE/dP is 61.5 meV per GPa.", "The least direct gap changes by +190 meV when squeezed and by −188 meV when stretched, so its dE/d ln V is −9.44 eV and its dE/dP is 61.8 meV per GPa."]}, "run_times": {"this_property": ["r²SCAN relaxation in a fixed cell, 6 runs (62 atoms, 60 k-points): from 24 s (2 steps) to 47 s (5 steps) on 16 vCPUs (AMD EPYC), summing to 3.4 min.", "r²SCAN single point with band energies, 3 runs (62 atoms, 16 k-points): from 20 s (bands at 29 k-points) to 26 s (bands at 44 k-points) on 16 vCPUs (AMD EPYC), summing to 69 s.", "Together these used 73 vCPU-minutes."]}}